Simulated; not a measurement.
{"formula": "K3YV2O8", "space_group": "P-3m1", "property": "refractive index and optical absorption", "method": {"name": "r²SCAN by independent particles, moved to HSE06's gap, without excitons, local fields, phonons or spin–orbit coupling", "program": "dft", "known_error": "In our tests on 54 crystals with direct gaps over 1.2 eV, it missed the refractive index measured below the gap by 3% on average, while Abbe numbers were about a quarter too high, and absorption near the edge was often only half the measured."}, "notes": ["The onsets share the error of HSE06's gap. In our tests on 35 oxides of early transition metals to which it gave over 4 eV, HSE06's gap was always wider than the measured one, mostly an edge of absorption, by 1.0 eV on average.", "Coordinates of k are in the reciprocal axes of the conventional cell.", "The remaining notes are on the crystal's structure and ground state.", "A real form can lie above another if it is made at high pressure or temperature. DFT can also misrank two forms, as r²SCAN puts rutile above anatase, and hcp Co above bcc.", "In a chromate or an alkali metal's vanadate, the gap in r²SCAN can be too wide, as four were by 15 to 23% in our tests."], "structure": {"cell": {"a": 5.919, "c": 7.523}, "sites": [["K", "1a", 0, 0, 0], ["K", "2d", "1/3", "2/3", 0.3178], ["Y", "1b", 0, 0, 0.5], ["V", "2d", "1/3", "2/3", 0.7608], ["O", "2d", "1/3", "2/3", 0.9794], ["O", "6i", 0.1751, 0.8249, 0.679]], "relaxed_in": "r²SCAN", "starting_structure": "a measured one from the Crystallography Open Database"}, "values": {"refractive_index_at_long_wavelengths": 1.82, "electronic_permittivity": 3.31, "refractive_index_at_589_nm": 1.86, "refractive_index_at_589_nm_by_polarisation": {"across c": 1.83, "along c": 1.91}, "birefringence_at_long_wavelengths": 0.072, "birefringence_at_589_nm": 0.077, "abbe_number": 29, "onset_of_direct_absorption_at_1_per_μm_eV": 5.1, "onset_above_band_gap_eV": 0.12, "onset_of_direct_absorption_at_10_per_μm_eV": 5.4, "direct_absorption_at_589_nm_per_μm": 0, "efficiency_of_an_ideal_solar_cell_0.5_μm_thick_by_direct_absorption_percent": 0.0}, "ground_state": {"method": "r²SCAN", "program": "dft", "energy_above_hull_meV_per_atom": 6, "magnetic_order": "none"}, "notes_on_the_results": {"notes": ["Every transition is moved up by 1.19 eV, which makes the least direct gap 5.10 eV, as in HSE06. The band gap in HSE06 is 4.98 eV, and without phonons nothing is absorbed between the two.", "The transition across r²SCAN's least direct gap, at a point near k = (0.06, 0, 0.11), is weak: its Kane energy 2|p|²/m is 0.34 eV, as a mean over polarisations (0.16 across c and 0.68 along c). That is summed over the 2 transitions within about 0.03 eV of the lowest. The first transition at that point whose mean Kane energy is 1 eV or more lies 0.33 eV higher.", "Up to 12 eV, the mean ε₂, smoothed, has 6 peaks, of which the lowest in energy and the most prominent are 4.1 at 5.7 eV, 5.0 at 7.1 eV, 4.4 at 8.4 eV and 4.6 at 9.4 eV.", "The remaining notes are on the crystal's structure and ground state.", "The crystal lies 6 meV per atom above another structure of this formula, one built by analogy with a form of K₃NdV₂O₈, in space group P2_1/m."]}, "run_times": {"this_property": ["HSE06 single point with band energies (14 atoms, 36 k-points, bands at 4 k-points): 17 s on 16 vCPUs (AMD EPYC).", "r²SCAN single point with independent-particle optics, 2 runs (14 atoms, 100 k-points): 11 s (1 k-point for the optics, 42 empty bands) and 5.8 min (62 empty bands) on 4 vCPUs (AMD EPYC).", "Together these used 29 vCPU-minutes."]}}